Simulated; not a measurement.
{"formula": "NaGdHgF6", "space_group": "P3", "property": "band gap", "method": {"name": "HSE06, without phonons or spin–orbit coupling, but for the values that name the coupling", "program": "dft", "known_error": "In our tests on ten ionic halides to which it gave 4 to 6 eV, HSE06 was 1.1 to 2.6 eV narrower than the measured band gap."}, "notes": ["The least direct gap is taken within one spin.", "HSE06's band edges were sought on its k-mesh, at points where the ground state's bands lie at or near their edges, and where its own levels pointed to a narrower gap. So a place that symmetry doesn't fix is usually taken from those bands, and is only rough.", "That is with the moments along c, and is only an estimate, since a magnet's band edges may be other states in the two methods.", "Coordinates of k are in the reciprocal axes of the conventional cell.", "The remaining notes are on the crystal's structure and ground state.", "r²SCAN can choose the wrong magnetic order, or give one to a crystal that really has none."], "caution": "The crystal's structure or ground state is in some doubt; see the notes after the results.", "values": {"band_gap_eV": 5.38, "gap_type": "indirect", "valence_top_at": "near k = (0, 0, 0.36)", "conduction_bottom_at": "Γ", "least_direct_gap_eV": 5.58, "least_direct_gap_at": "Γ", "band_gap_with_spin_orbit_eV": 5.18}, "structure": {"cell": {"a": 6.024, "c": 3.622}, "sites": [["Na", "1a", 0, 0, 0], ["Gd", "1b", "1/3", "2/3", 0.3232], ["Hg", "1c", "2/3", "1/3", 0.8115], ["F", "3d", 0.0928, 0.4004, 0.8211], ["F", "3d", 0.373, 0.3034, 0.3149]], "relaxed_in": "r²SCAN", "starting_structure": "a calculated one, made by putting other elements into a structure from the Materials Project or the Crystallography Open Database and relaxing it with the learned potential PET-OMat"}, "ground_state": {"method": "r²SCAN", "program": "dft", "energy_above_hull_meV_per_atom": 0, "band_gap_eV": 3.96, "band_gap_with_spin_orbit_eV": 3.75, "magnetic_order": "ferromagnetic", "kind_of_order_is_decided_in_this_method": false}, "notes_on_the_results": {"notes": ["Both edges belong to the majority spin.", "The gap with spin–orbit coupling is HSE06's, less the 0.20 eV that the coupling takes from the gap in r²SCAN on this structure.", "The remaining notes are on the crystal's structure and ground state.", "The magnetic order is undecided, since the lowest states are too close to rank with confidence."]}, "run_times": {"this_property": ["HSE06 single point with band energies (9 atoms, 45 k-points, bands at 4 k-points, spin-polarised): 28 s on 16 vCPUs (AMD EPYC)."]}}